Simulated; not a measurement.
{"formula": "Ag3Br5", "space_group": "P-1", "property": "refractive index and optical absorption", "method": {"name": "r²SCAN+rVV10 by independent particles, moved to HSE06's gap, without excitons, local fields, phonons or spin–orbit coupling", "program": "dft", "known_error": "In our tests on 54 crystals with direct gaps over 1.2 eV, it missed the refractive index measured below the gap by 3% on average, while Abbe numbers were about a quarter too high, and absorption near the edge was often only half the measured."}, "notes": ["Local fields, which are strong in a molecule or a molecular ion, would lower the index most along its bonds, and can halve the birefringence.", "The onsets share the error of HSE06's gap. In our tests on 80 compounds of Cu or Ag, HSE06 missed the measured gap by 0.35 eV on average, and was usually too narrow.", "Coordinates of k are in the reciprocal axes of the conventional cell."], "caution": "The crystal's structure or ground state is in some doubt; see the notes after the results.", "structure": {"cell": {"a": 4.149, "b": 6.978, "c": 8.7, "alpha": 62.1, "beta": 74.11, "gamma": 86.17}, "sites": [["Ag", "1a", 0, 0, 0], ["Ag", "1e", 0.5, 0.5, 0], ["Ag", "1f", 0.5, 0, 0.5], ["Br", "1g", 0, 0.5, 0.5], ["Br", "2i", 0.1313, 0.4635, 0.7854], ["Br", "2i", 0.3974, 0.058, 0.2091]], "relaxed_in": "r²SCAN+rVV10", "starting_structure": "a calculated one from the Alexandria database"}, "values": {"refractive_index_at_long_wavelengths": 2.51, "electronic_permittivity": 6.74, "refractive_index_at_589_nm": 3.24, "refractive_index_at_589_nm_by_polarisation": {"at 40° from a": 2.11, "at 44° from b": 2.18, "at 14° from c": 5.44}, "birefringence_at_long_wavelengths": 1.451, "birefringence_at_589_nm": 3.33, "abbe_number": null, "onset_of_direct_absorption_at_1_per_μm_eV": 1.7, "onset_above_band_gap_eV": 0.19, "onset_of_direct_absorption_at_10_per_μm_eV": 2.22, "direct_absorption_at_589_nm_per_μm": 3.0, "efficiency_of_an_ideal_solar_cell_0.5_μm_thick_by_direct_absorption_percent": 23.1}, "ground_state": {"method": "r²SCAN+rVV10", "program": "dft", "energy_above_hull_meV_per_atom": 63, "magnetic_order": "none"}, "notes_on_the_results": {"notes": ["Every transition is moved up by 0.77 eV, which makes the least direct gap 1.69 eV, as in HSE06. The band gap in HSE06 is 1.52 eV, and without phonons nothing is absorbed between the two.", "The transition across r²SCAN+rVV10's least direct gap, at the zone-boundary point k = (0.5, 0.5, 0.5), is weak: its Kane energy 2|p|²/m is 0.39 eV, as a mean over polarisations. The first transition at that point whose mean Kane energy is 1 eV or more lies 0.61 eV higher.", "Some polarisation reaches 1 per μm at 1.69 eV, and at 2.13 eV all of them do, a spread of 0.44 eV. The first polarisation lies at 23° from c and the last nearly perpendicular to the ac plane, 88° apart.", "Up to 9 eV, the mean ε₂, smoothed by 0.1 eV, has peaks of 11 at 2.4 eV and 4.3 at 8.2 eV.", "Light of 589 nm lies above the direct gap, so the index there is the real part of a complex one, which we haven't tested and which can change fast with the wavelength. The mean index doesn't rise from 656 nm to 486, where it is 2.96 and 2.86, so it has no Abbe number.", "The mean indices, the absorption, its onsets and the efficiency are from n and k averaged over the three principal polarisations, whose permittivities are the eigenvalues of the complex tensor. The electronic permittivity is the mean of those eigenvalues in the static limit, and so needn't be the mean index squared. At 589 nm the three polarisations have indices of 2.11, 2.18 and 5.44, and coefficients 4πk/λ of 1.3, 0.93 and 6.7 per μm. The onsets that are given for single polarisations are for linear ones, which needn't be these. Where the polarisations differ much, a real film or powder can be far from their mean, depending on its grains' size and orientation.", "Sunlight (AM1.5G) offers 28.5 mA/cm² above the band gap of 1.52 eV, of which a film 500 nm thick on a mirror, with no reflection at its front, absorbs 20.8 by direct transitions. With only the radiative loss of a perfect absorber with that gap, a film's efficiency would be 23.1%.", "The remaining notes are on the crystal's structure and ground state.", "The crystal's relaxation moved far from the starting structure.", "At its size, the gap in r²SCAN+rVV10 is typically 20 to 40% too narrow, by our tests, and can be under half the real one."]}, "run_times": {"this_property": ["HSE06 single point with band energies (8 atoms, 72 k-points, bands at 5 k-points): 35 s on 16 vCPUs (Intel Xeon).", "r²SCAN+rVV10 single point with independent-particle optics (8 atoms, 160 k-points, 80-point k-mesh for the optics, 85 bands, k·p interpolation between the k-points): 21 s on 16 vCPUs (Intel Xeon).", "r²SCAN+rVV10 single point with independent-particle optics (8 atoms, 160 k-points, 1 k-point for the optics, 13 empty bands): 14 s on 16 vCPUs (Intel Xeon).", "Together these used 19 vCPU-minutes."]}}